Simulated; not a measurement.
{"formula": "CuAl5S8", "space_group": "F-43m", "property": "spin–orbit splittings at the band edges", "method": {"name": "r²SCAN with spin–orbit coupling", "program": "dft", "known_error": "In our tests on 11 semiconductors with no atom heavier than tellurium, r²SCAN's split-off energies were typically 5% under the measured ones (in Carrier and Wei, arXiv:cond-mat/0403409), while its gaps are usually too narrow, and its spin splittings have had only one test against measurement (Sakano et al., arXiv:1205.3005)."}, "notes": ["The bands, and so the gap, were made self-consistent with spin–orbit coupling, with no atom moved.", "Coordinates of k are in the reciprocal axes of the conventional cell.", "The remaining notes are on the crystal's structure and ground state.", "r²SCAN puts Cu's and Ag's filled d levels too high, so such a compound's gap is typically 0.6 to 1.1 eV too narrow, and can close."], "structure": {"cell": {"a": 9.956}, "sites": [["Cu", "4a", 0, 0, 0], ["Al", "4c", 0.25, 0.25, 0.25], ["Al", "16e", 0.6317, 0.6317, 0.6317], ["S", "16e", 0.3832, 0.3832, 0.3832], ["S", "16e", 0.8683, 0.8683, 0.8683]], "relaxed_in": "r²SCAN", "starting_structure": "a calculated one from the Materials Project"}, "values": {"r²SCAN_gap_without_the_coupling_eV": 1.78, "r²SCAN_gap_with_the_coupling_eV": 1.76, "valence_top_at": "near k = (0.33, 0.33, 0)", "conduction_bottom_at": "Γ", "valence_spin_splitting_meV": 13, "conduction_spin_splitting_meV": 0}, "ground_state": {"method": "r²SCAN", "program": "dft", "energy_above_hull_meV_per_atom": 0, "magnetic_order": "none"}, "notes_on_the_results": {"notes": ["Without the coupling, the conduction edge at Γ is a threefold level. With it, the second pair of levels there lies under 1 meV higher than the first, and the third 3.7 meV higher. The closest fit to one threefold level has a split-off energy of 3.7 meV. That doesn't count as a value, since without the coupling another level lies only 161 meV beyond it, and may be among those pairs.", "Without the coupling, the valence edge isn't a threefold level that lies clear of the other bands, so it gets no split-off energy.", "Spins at the valence edge: the band's two branches lie 13 meV apart. The edge is a valley away from the k-points at which time reversal makes them meet, so it has no linear coefficient.", "Spins at the conduction edge: the band's two branches lie within 1 meV of each other. At Γ the level is fourfold, or nearly, so no one linear coefficient describes it."]}, "run_times": {"this_property": ["r²SCAN+SOC single point with band energies (14 atoms, 4×4×4 k-mesh, with a search for the band edges over many further k-points): 21 s on 16 vCPUs (AMD EPYC)."]}}